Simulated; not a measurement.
{"formula": "NbNi3", "space_group": "Pmmn", "property": "shifts of the vibrations at Γ with pressure", "method": {"name": "harmonic modes at Γ, from force constants by perturbation theory in r²SCAN, in cells with 2% less and more volume, with the shape and atoms relaxed", "program": "The DFT code, with our own scripts for the modes and their slopes", "known_error": "In our only test on a metal, Sb, the slope was nearly twice the measured one, while in 14 insulators without moments, half of 62 measured slopes, all under 10 cm⁻¹ per GPa, were met within 0.4."}, "notes": ["A Grüneisen parameter is −d ln ν/d ln V, and a slope is that times the frequency over the bulk modulus, both at zero pressure and 0 K.", "In our tests, two codes' Grüneisen parameters differed by up to 0.15 for lines above 170 cm⁻¹, and mostly by up to 0.4 for those from 90 to 150, and none under 90 was compared. For a line near 90 cm⁻¹ that pressure softens fast, they were −5.9 and −4.4.", "The k-points can move a metal's low modes far: in our tests a denser mesh raised one by half in one metal, and made a large imaginary one real in another."], "caution": "Some of these results are doubtful; see the notes after them.", "structure": {"origin_choice": 2, "cell": {"a": 4.216, "b": 5.062, "c": 4.512}, "sites": [["Nb", "2a", 0.25, 0.25, 0.1505], ["Ni", "2b", 0.25, 0.75, 0.1833], ["Ni", "4e", 0.25, 0.001, 0.6583]], "relaxed_in": "r²SCAN", "starting_structure": "a measured one from the Crystallography Open Database"}, "values": {"highest_mode_slope_cm-1_per_GPa": 2.6, "highest_mode_gruneisen_parameter": 2.26, "least_gruneisen_parameter_of_modes_from_50_cm-1": 1.5, "modes": [{"frequency_cm-1": 141, "symmetry": "B3g", "allowed_in": "Raman", "gruneisen_parameter": 1.7, "slope_cm-1_per_GPa": 1.0, "kinetic_energy_and_motion": "Ni 98%"}, {"frequency_cm-1": 144, "symmetry": "B2g", "allowed_in": "Raman", "gruneisen_parameter": 1.8, "slope_cm-1_per_GPa": 1.1, "kinetic_energy_and_motion": "Nb 73%, Ni 27%"}, {"frequency_cm-1": 149, "symmetry": "B3g", "allowed_in": "Raman", "gruneisen_parameter": 1.5, "slope_cm-1_per_GPa": 1.0, "kinetic_energy_and_motion": "Nb 62%, Ni 38%"}, {"frequency_cm-1": 151, "symmetry": "Ag", "allowed_in": "Raman", "gruneisen_parameter": 1.5, "slope_cm-1_per_GPa": 1.0, "kinetic_energy_and_motion": "Nb 57%, Ni 43%"}, {"frequency_cm-1": 168, "symmetry": "Au", "allowed_in": "neither Raman nor infrared", "gruneisen_parameter": 1.8, "slope_cm-1_per_GPa": 1.3, "kinetic_energy_and_motion": "Ni 100%"}, {"frequency_cm-1": 175, "symmetry": "B2u", "allowed_in": "infrared", "gruneisen_parameter": 2.04, "slope_cm-1_per_GPa": 1.6, "kinetic_energy_and_motion": "Ni 99%"}, {"frequency_cm-1": 178, "symmetry": "Ag", "allowed_in": "Raman", "gruneisen_parameter": 1.84, "slope_cm-1_per_GPa": 1.4, "kinetic_energy_and_motion": "Ni 75%, Nb 25%"}, {"frequency_cm-1": 181, "symmetry": "B2g", "allowed_in": "Raman", "gruneisen_parameter": 1.78, "slope_cm-1_per_GPa": 1.4, "kinetic_energy_and_motion": "Ni 95%"}, {"frequency_cm-1": 199, "symmetry": "B1u", "allowed_in": "infrared", "gruneisen_parameter": 1.89, "slope_cm-1_per_GPa": 1.6, "kinetic_energy_and_motion": "Ni 69%, Nb 31%"}, {"frequency_cm-1": 207, "symmetry": "B2u", "allowed_in": "infrared", "gruneisen_parameter": 1.7, "slope_cm-1_per_GPa": 1.5, "kinetic_energy_and_motion": "Ni 55%, Nb 45%"}, {"frequency_cm-1": 213, "symmetry": "B3u", "allowed_in": "infrared", "gruneisen_parameter": 2.29, "slope_cm-1_per_GPa": 2.1, "kinetic_energy_and_motion": "Ni 84%, Nb 16%"}, {"frequency_cm-1": 216, "symmetry": "B3u", "allowed_in": "infrared", "gruneisen_parameter": 2.04, "slope_cm-1_per_GPa": 1.9, "kinetic_energy_and_motion": "Ni 50%, Nb 50%"}, {"frequency_cm-1": 227, "symmetry": "B1g", "allowed_in": "Raman", "gruneisen_parameter": 2.2, "slope_cm-1_per_GPa": 2.2, "kinetic_energy_and_motion": "Ni 100%"}, {"frequency_cm-1": 234, "symmetry": "B3g", "allowed_in": "Raman", "gruneisen_parameter": 1.99, "slope_cm-1_per_GPa": 2.0, "kinetic_energy_and_motion": "Ni 98%"}, {"frequency_cm-1": 238, "symmetry": "Ag", "allowed_in": "Raman", "gruneisen_parameter": 2.31, "slope_cm-1_per_GPa": 2.4, "kinetic_energy_and_motion": "Ni 97%"}, {"frequency_cm-1": 242, "symmetry": "B1u", "allowed_in": "infrared", "gruneisen_parameter": 2.33, "slope_cm-1_per_GPa": 2.4, "kinetic_energy_and_motion": "Ni 67%, Nb 33%"}, {"frequency_cm-1": 246, "symmetry": "B2u", "allowed_in": "infrared", "gruneisen_parameter": 2.32, "slope_cm-1_per_GPa": 2.5, "kinetic_energy_and_motion": "Ni 80%, Nb 20%"}, {"frequency_cm-1": 251, "symmetry": "B3g", "allowed_in": "Raman", "gruneisen_parameter": 2.28, "slope_cm-1_per_GPa": 2.5, "kinetic_energy_and_motion": "Ni 67%, Nb 33%"}, {"frequency_cm-1": 261, "symmetry": "B1u", "allowed_in": "infrared", "gruneisen_parameter": 2.17, "slope_cm-1_per_GPa": 2.5, "kinetic_energy_and_motion": "Ni 99%"}, {"frequency_cm-1": 265, "symmetry": "B2g", "allowed_in": "Raman", "gruneisen_parameter": 2.51, "slope_cm-1_per_GPa": 2.9, "kinetic_energy_and_motion": "Ni 78%, Nb 22%"}, {"frequency_cm-1": 268, "symmetry": "Ag", "allowed_in": "Raman", "gruneisen_parameter": 2.26, "slope_cm-1_per_GPa": 2.6, "kinetic_energy_and_motion": "Ni 85%"}], "bulk_modulus_GPa": 230, "percent_change_of_axes_for_1_percent_of_volume": {"a": 0.34, "b": 0.34, "c": 0.33}}, "ground_state": {"method": "r²SCAN", "program": "dft", "energy_above_hull_meV_per_atom": 0, "magnetic_order": "none"}, "notes_on_the_results": {"notes": ["If it's really a metal, free electrons largely hide the infrared lines.", "A separate calculation of its harmonic spectrum, by frozen waves, found no imaginary mode at its own wavevectors."]}, "run_times": {"this_property": ["r²SCAN relaxation in a fixed cell, 6 runs (8 atoms, 896 k-points): from 9 s to 15 s (both of those: 3 steps) on 16 vCPUs (AMD EPYC), summing to 69 s.", "r²SCAN DFPT Γ-point phonons with their ground state, 3 runs (8 atoms, 896 k-points): 11 to 12 min each on 16 vCPUs (AMD EPYC), summing to 35 min.", "Together these used 9.6 vCPU-hours."]}}